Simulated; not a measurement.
{"formula": "CsGaSb2", "space_group": "C2/c", "property": "relaxed structure and formation energy", "method": {"name": "r²SCAN+rVV10", "program": "dft"}, "notes": ["A learned potential took the relaxation's first steps, and DFT finished it. No distortion of lower symmetry was looked for, except any that an order of spins or orbitals brings, so the crystal may be unstable against one.", "The values with spin–orbit coupling rest on a further run, with no atom moved. All the others leave it out.", "The hull is built from a list of measured and predicted phases of these elements, in the same method. Most of those were relaxed by a learned potential and then loosely by DFT, which in a few left the potential's cell as it was.", "The formation energy is relative to bcc Cs, α-Ga and rhombohedral Sb.", "Our list of phases has no other structure of this formula, so none was compared.", "With spin–orbit coupling a gap in r²SCAN+rVV10 is usually too narrow, so it needn't be nearer the real one than the gap without."], "caution": "Some of these results are doubtful; see the notes after them.", "values": {"formation_energy_eV_per_atom": -0.409, "energy_above_hull_meV_per_atom": 26, "cohesive_energy_eV_per_atom": 2.76, "band_gap_eV": 0.39, "gap_is_direct": false, "least_direct_gap_eV": 0.51, "density_g_per_cm3": 5.29, "volume_Å3_per_atom": 34.98, "magnetic_order": "none", "formation_energy_with_spin_orbit_eV_per_atom": -0.41, "band_gap_with_spin_orbit_eV": 0.27, "least_direct_gap_with_spin_orbit_eV": 0.49, "dimensions_of_bonding": 3, "is_polar": false, "nearest_neighbours_Å": {"Ga–Sb": 2.71, "Cs–Ga": 3.83}, "neighbours": {"Cs": "4 Ga (2 at 3.83 and 2 at 3.99 Å), 10 Sb at 3.86 to 4.15 Å and 2 Cs at 4.29 Å", "Ga": "4 Sb at 2.71 Å, 2 Ga at 3.61 Å and 4 Cs (2 at 3.83 and 2 at 3.99 Å)", "Sb": "2 Ga at 2.71 Å, 1 Sb at 2.86 Å and 5 Cs at 3.86 to 4.15 Å [2 more Sb at 4.04 to 4.15 Å]"}, "lowest_mixture_of_other_formulas": [{"formula": "Cs2GaSb2", "space_group": "Pnma", "share_of_atoms": 0.5, "formation_energy_eV_per_atom": -0.585, "structure_is_from": "the Materials Project"}, {"formula": "CsGaSb4", "space_group": "Pnma", "share_of_atoms": 0.3, "formation_energy_eV_per_atom": -0.338, "structure_is_by_analogy": true}, {"formula": "GaSb", "space_group": "F-43m", "share_of_atoms": 0.2, "formation_energy_eV_per_atom": -0.206, "structure_is_from": "the Materials Project"}], "energy_above_that_mixture_meV_per_atom": 26}, "structure": {"cell": {"a": 6.337, "b": 14.8, "c": 6.39, "beta": 110.94}, "sites": [["Cs", "4e", 0, 0.0965, 0.25], ["Ga", "4e", 0, 0.742, 0.25], ["Sb", "8f", 0.1494, 0.36, 0.1272]], "relaxed_in": "r²SCAN+rVV10", "before_relaxation": {"source": "a calculated one from the Alexandria database", "space_group": "C2/c", "cell": {"a": 6.407, "b": 15.571, "c": 6.515, "beta": 111.13}, "sites": [["Cs", "4e", 0, 0.0963, 0.25], ["Ga", "4e", 0, 0.7402, 0.25], ["Sb", "8f", 0.1528, 0.3559, 0.1308]]}}, "notes_on_the_results": {"notes": ["With a gap as narrow as this crystal's, r²SCAN+rVV10 can put the wrong valley lowest, as it does in Ge.", "No moments survive from a start with parallel spins.", "The band gap is indirect, from a point near k = (0.5, 0, −0.43) to a point near k = (0.69, 0.01, −0.33). At their nearest, the two edges' k-points lie 0.26 Å⁻¹ apart. The least direct gap lies at a point near k = (0.64, 0.01, −0.33). Here k is in the reciprocal axes of the conventional cell.", "In r²SCAN+rVV10, a gap as narrow as this crystal's is often half the real one, or less."], "on_the_method": {"known_error": "On compounds with a large volume per atom in our tests, it missed measured formation enthalpies by 0.06 eV per atom and volumes by 1.7% on average. Its competing phases and elements may have used any of our builds. Put on one zero, their energies agreed within 0.13 meV per atom in nine of ten, but about one magnetic run in fifty ended in another state."}}, "run_times": {"relaxation_and_ground_state": ["The learned potential PET-MAD, first guess at the structure, which DFT may not use (8 atoms): 10 s on 4 vCPUs (Intel Xeon).", "r²SCAN+rVV10 single point, 3 runs (8 atoms): from 11 s (48 k-points) to 21 s (135 k-points) on 4 vCPUs (Intel Xeon), summing to 53 s.", "r²SCAN+rVV10 relaxation (8 atoms, 60 k-points, 10 steps): 21 s on 16 vCPUs (Intel Xeon).", "r²SCAN+rVV10 single point with band energies, 3 runs (8 atoms, 90 k-points): from 8 s (bands at 38 k-points) to 17 s (bands at 150 k-points) on 16 vCPUs (Intel Xeon), summing to 33 s.", "r²SCAN+rVV10+SOC single point with band energies, 2 runs (8 atoms, 48 k-points): 7 s (bands at 14 k-points) and 25 s (with a search for the band edges over many further k-points) on 16 vCPUs (Intel Xeon).", "Together these used 27 vCPU-minutes."]}}